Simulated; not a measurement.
{"formula": "MgMnInO4", "space_group": "P4_122", "property": "effective masses", "method": {"name": "r²SCAN+U without spin–orbit coupling or phonons, as the bare bands' conductivity masses, averaged over each edge's carriers at 300 K", "program": "The DFT code and BoltzTraP2 26.3.1"}, "notes": ["A carrier's mass is the harmonic mean over directions.", "The distance to the next band is the least at one k-point, among the states within 0.1 eV of the edge.", "Spin–orbit coupling on its heavy atoms can change the masses markedly.", "The moments are held in their order, which a real crystal may have lost at 300 K. Another order, even of nearly the same energy, can halve or double a heavy mass.", "These masses can depend strongly on the U, and with the same U two codes differed by a quarter in one of our tests. Real carriers in such a crystal may hop as small polarons, which are left out.", "The remaining notes are on the crystal's structure and ground state.", "In our tests on oxides, the gap in r²SCAN with a U missed measured ones by 0.5 eV on average, and was about as often too wide as too narrow.", "r²SCAN+U can choose the wrong magnetic order, or give one to a crystal that really has none."], "caution": "Some of these results are doubtful; see the notes after them.", "structure": {"cell": {"a": 6.05, "c": 9.06}, "sites": [["Mg", "4c", 0.243, 0.243, 0.375], ["Mn", "4a", 0, 0.2422, 0], ["In", "4b", 0.5, 0.2405, 0], ["O", "8d", 0.0185, 0.2301, 0.7551], ["O", "8d", 0.2325, 0.4773, -0.0023]], "relaxed_in": "r²SCAN+U (U = 1.7 eV on Mn)", "starting_structure": "a calculated one from the Open Quantum Materials Database"}, "values": {"electron_mass_mₑ": 3.6, "electron_masses_by_direction_mₑ": {"in the ab plane": 2.6, "along c": 19}, "electron_density_of_states_mass_mₑ": 5.4, "effective_density_of_conduction_states_at_300_K_per_cm3": 3.1e+20, "distance_to_the_next_conduction_band_of_its_spin_eV": 0.0, "hole_mass_mₑ": 12, "hole_masses_by_direction_mₑ": {"in the ab plane": 38, "along c": 5.0}, "hole_density_of_states_mass_mₑ": 14, "effective_density_of_valence_states_at_300_K_per_cm3": 1.4e+21, "distance_to_the_next_valence_band_of_its_spin_eV": 0.0}, "ground_state": {"method": "r²SCAN+U", "program": "dft", "energy_above_hull_meV_per_atom": 62, "magnetic_order": "antiferromagnetic"}, "notes_on_the_results": {"notes": ["The gap of these bands, 1.39 eV, is well under HSE06's, 2.88, but HSE06 can overstate the gaps of such compounds, so either may be the nearer.", "The magnetic cell is twice as large as the crystal's primitive cell. That folds the bands, so the next band can be the same one, brought from another wavevector.", "The interpolation failed our checks on a uniform k-mesh of 125 points, so these masses are from one of 250, with any finer points near the band edges."], "on_the_method": {"known_error": "We have no test on magnets or on bands as narrow as its electrons' and holes', whose masses depend strongly on the functional and the U, and whose real carriers often hop as small polarons."}}, "run_times": {"this_property": ["r²SCAN+U single point with band energies, 17 runs (56 atoms, 54 k-points, spin-polarised): from 31 s (bands at 2 k-points) to 10 min (bands at 197 k-points) on 16 vCPUs, summing to 82 min.", "BoltzTraP2, band interpolation and Boltzmann transport, 2 runs (56 atoms, 16 bands): 6 s (261 irreducible k-points) and 7 s (516 irreducible k-points) on 4 vCPUs (AMD EPYC).", "Together these used 22 vCPU-hours."]}}